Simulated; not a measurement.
{"formula": "NiTe2", "space_group": "P-3m1", "property": "relaxed structure and ground state", "method": {"name": "HSEsol", "program": "dft", "in_general": "The crystal is relaxed with density functional theory in a plane-wave PAW code, using HSEsol, a hybrid of PBEsol with a quarter of exact exchange at short range, with spin. DFT starts from a learned potential's guess (PET-MAD or PET-OMat) where that lies near the starting structure, and from the starting structure too where the guess goes far. A few collinear magnetic orders are tried wherever a moment survives, and the relaxation keeps the starting symmetry unless such an order lowers it. All this is at 0 K, for perfectly ordered crystals, without zero-point energy, spin–orbit coupling, a Hubbard U or long-range dispersion forces. Here r²SCAN relaxes each crystal first and searches its magnetic orders. HSEsol then relaxes it again on a coarser k-mesh, and its energy is corrected to the usual mesh by the change that r²SCAN shows between the two. In HSE06, where we tested it, that leaves an error of about 2 meV per atom in an insulator, and up to 20 in a metal. Where both functionals give a crystal no moments and a gap of over 0.15 eV, and r²SCAN shows that the coarser mesh displaces its structure, that is corrected in the same way.", "caveats": ["Elemental Ni's magnetic order and energy are in doubt, since its d orbitals have several states. In our tests in HSE06, a ferromagnet of lower symmetry lay 0.05 eV per atom below the cubic one that was compared.", "HSEsol keeps HSE06's screening length, which HSE06's authors chose partly by its agreement with 13 solids' measured band gaps."]}, "notes": ["HSEsol began from r²SCAN's result, and ran on a coarser k-mesh. Its energy is corrected to the usual mesh by the change that r²SCAN shows between the two, which in a metal leaves it uncertain by 5 to 20 meV per atom.", "Elemental Ni's magnetic order and energy are in doubt, since its d orbitals have several states. In our tests in HSE06, a ferromagnet of lower symmetry lay 0.05 eV per atom below the cubic one that was compared."], "caution": "Some of these results are doubtful; see the notes after them.", "values": {"volume_Å3_per_atom": 21.93, "density_g_per_cm3": 7.92, "formation_energy_eV_per_atom": -0.33, "band_gap_eV": 0.0, "magnetic_order": "ferromagnetic", "net_spin_moment_μB_per_formula_unit": 0.35, "largest_atomic_spin_moment_μB": 0.53}, "structure": {"cell": {"a": 3.821, "c": 5.203}, "sites": [["Ni", "1a", 0, 0, 0], ["Te", "2d", "1/3", "2/3", 0.2482]], "relaxed_in": "HSEsol", "starting_structure": "a measured one from the Crystallography Open Database", "before_relaxation": {"space_group": "P-3m1", "cell": {"a": 3.869, "c": 5.308}, "sites": [["Ni", "1a", 0, 0, 0], ["Te", "2d", "1/3", "2/3", 0.25]]}}, "measured": ["Measured at an unlisted temperature: a = 3.869 Å and c = 5.308 Å (Tengner, Zeitschrift für anorganische und allgemeine Chemie 239, 126, 1938; COD 1539163). Cells that old were often given in kX units, and so may be 0.2% too short. The relaxed volume is 4.4% smaller. In the measured cell, the relaxed fractional coordinates put every atom within 0.01 Å of its measured place."], "notes_on_the_results": {"notes": ["Relaxed NiTe₂: space group P-3m1, 3 atoms in the primitive cell, 21.93 Å³ per atom, 7.92 g/cm³", "Neighbours: Ni has 6 Te at 2.56 Å [NiTe₆ octahedron, angles 83 to 97°]. Te has 3 Ni at 2.56 Å. The shortest Ni–Ni distance is 3.82 Å.", "The strongest bonds, judged by their lengths, form layers, and the shortest contact between those is Te–Te at 3.43 Å.", "Formation energy: −0.330 eV per atom, from ferromagnetic fcc Ni (space group Fm-3m) and trigonal Te (space group P3_121).", "Magnetism: ferromagnetic, with a net moment of 0.35 μB per formula unit (μ₀M = 0.062 T). The moments within atomic spheres, whose radii are about 0.4 of each atom's shortest bond and so grow with it, are Ni 0.53, Te −0.05 μB. r²SCAN gives smaller moments or none. These came from a start with parallel high spins in HSEsol, which ended 25 meV per atom below its run from r²SCAN's state, before any atom moved. Opposed spins of that size weren't tried, so they may lie lower.", "r²SCAN had relaxed the crystal to 23.39 Å³ per atom.", "Band gap (HSEsol): none, so it is a metal. The run keeps the crystal's symmetry, so it would miss a gap that needs orbitals or charges to order."]}, "run_times": {"this_calculation": ["r²SCAN single point, 15 runs: from 4 s (3 atoms, 576 k-points, light settings) to 21 s (3 atoms, 3,757 k-points, spin-polarised) on 4 vCPUs, summing to 2.2 min.", "r²SCAN relaxation (3 atoms, 700 k-points, 7 steps): 10 s on 4 vCPUs (AMD EPYC).", "r²SCAN relaxation, 3 runs (3 atoms, 3,468 k-points, 6 steps): from 10 s to 42 s (spin-polarised) on 16 vCPUs, summing to 83 s.", "r²SCAN+U single point, 18 runs: from 4 s (3 atoms, 100 k-points, spin-polarised, light settings) to 24 s (3 atoms, 3,468 k-points, spin-polarised) on 4 vCPUs (AMD EPYC), summing to 3.0 min.", "r²SCAN+U single point, 4 runs (spin-polarised): from 9 s (12 atoms, 144 k-points, light settings) to 19 s (6 atoms, 1,800 k-points) on 16 vCPUs (AMD EPYC), summing to 46 s.", "r²SCAN+U search for the lowest filling of the orbitals (3 atoms, 36 k-points, spin-polarised, light settings): 11 s on 4 vCPUs (AMD EPYC).", "HSEsol single point, 4 runs (3 atoms, 384 k-points): from 25 s to 2.1 min (spin-polarised) on 16 vCPUs (AMD EPYC), summing to 4.6 min.", "PBEsol+U single point (3 atoms, 36 k-points, spin-polarised): 4 s on 4 vCPUs (AMD EPYC).", "HSEsol relaxation, 2 runs (3 atoms, 384 k-points, 9 steps): 2.7 min and 11 min (spin-polarised) on 16 vCPUs (AMD EPYC).", "Together these used 5.8 vCPU-hours."]}}